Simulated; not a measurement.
{"material": "amorphous SiO₂/largely crystalline HfO₂ with an oxide layer of 75% Mg and 25% Li", "family": "dipole layers between amorphous silica and largely crystalline hafnia", "design": {"dopant": "Mg", "codopant": "Li", "share": 25}, "added_cations_1e14_per_cm2": {"Li": 1.81, "Mg": 5.44}, "method": "Learned potentials made this structure. NEP89 quenched the two films, and PET-MAD relaxed them, and then, with every mass set to 25 u, melted the middle of the stack at 5000 K, held it at 3200 K for 4.5 ps, cooled it to 1400 K in 9 ps and then to 100 K, and relaxed it. r²SCAN at 500 eV (PAW, Γ point, dipole correction) then relaxed it for up to 12 steps, towards 0.12 eV/Å. Atoms tagged 0 stayed where the potentials put them, and those tagged 2 moved as one body. The undoped stacks' and crystalline oxides' values were calculated beforehand in the DFT code, with the same PAW files. A threshold shift is the vacuum step of a blank, which is the same stack with a layer of HfO₂, less this stack's.", "check_against_measurements": "This method missed its check: for six elements, differences between mean shifts were 0.32 V off, where 0.25 was allowed and predicting no change gives 0.44. That supports a large change's direction, and not its size. The other quantities are unchecked. No measured shift was compared for Li.", "limits": "There is no silicon channel, gate metal or fixed charge, and the layer was put at the interface by hand. The potentials have no explicit long-range electrostatics. PET-MAD's energies favour large dipoles more than r²SCAN's do, so it probably exaggerates differences between layers. The slab's free faces can set its gap. The melt's height is fixed by an assumed volume for each oxide, which the added thickness mostly repeats.", "note": "This is one small glass. Its step scatters from glass to glass by 0.6 to 1.2 V, depending on the layer, so only the mean of many is a prediction. A state's shares are as the DFT code divides it among the atoms, and another division would give other shares.", "zero_of_the_shifts": "The blank only adds HfO₂ to HfO₂, which should shift nothing, yet its vacuum step lies 0.26 ± 0.05 V from that of the stack with no layer, for an unknown cause. So the zero of these shifts is unsure by about that much, and those from the blank were mostly more negative than the measured ones.", "threshold_shift_of_all_cells_V": {"mean": -0.521, "standard_error": 0.086, "cells": 126, "mean_from_the_stack_with_no_layer": -0.262}, "r2SCAN": {"vacuum_step_hafnia_less_silica_eV": -2.49, "slab_gap_eV": 2.169, "highest_filled_state_shares": {"Si": 0.05, "O": 0.93, "Hf": 0.0, "Mg": 0.0, "Li": 0.02}, "lowest_empty_state_shares": {"Si": 0.0, "O": 0.47, "Hf": 0.52, "Mg": 0.01, "Li": 0.0}, "threshold_shift_V": 0.516, "largest_force_left_eV_per_angstrom": 0.105, "dopants": {"Li": {"effective_coordination_number": 2.65, "oxygen_bond_angstrom": 1.899, "share_of_its_oxygens_on_Si": 1.0, "share_of_its_oxygens_on_Hf": 0.0}, "Mg": {"effective_coordination_number": 4.34, "oxygen_bond_angstrom": 2.04, "share_of_its_oxygens_on_Si": 0.58, "share_of_its_oxygens_on_Hf": 0.69}}, "Si_O_Si_bridges": 38, "oxygens_on_one_Si": 20, "O_O_bonds": 0}, "structure_from_the_learned_potentials": {"cell_angstrom": [10.5, 10.5, 28.0], "elements": "Si Si O O O Si O Si Si O O Si O O Si O O O O O O Si O O Si Si Si Si O O O Si O O O O Si O Si O O O O O Si O O O Si O O Si O Si O O Si O O O Si O Si O O O O O Si O Si O O O O Hf O Hf O Hf O O Hf O Hf Hf O O Hf O O O Hf O Hf O Hf O O O Hf O Hf O Hf Hf O Hf O O O O O O O O O O O O Hf O O O O Hf Hf O O Hf O O O Hf Hf Hf O Hf O O Hf O O O Mg Mg Mg Mg O O O Li O O O Mg Mg O Li", "tags": "011011000100011110110110101111011001110111111100100100111010000011000100212111112222122221121212211111221112212111212121221212121222212221112211111111111111111", "positions_angstrom": [[5.265, 9.789, 6.218], [7.654, 5.657, 9.279], [0.263, 5.863, 16.646], [4.364, 3.748, 6.623], [8.662, 5.068, 10.414], [1.056, 6.288, 12.429], [2.082, 4.79, 7.274], [4.171, 7.804, 8.232], [0.012, 1.104, 6.945], [4.61, 10.313, 11.462], [4.382, 6.175, 7.951], [0.307, 8.926, 5.954], [2.952, 1.602, 7.428], [3.906, 2.538, 14.955], [9.007, 7.782, 13.612], [0.886, 2.851, 16.111], [8.068, 8.211, 12.31], [5.263, 8.869, 7.596], [10.218, 2.9, 10.994], [10.386, 7.394, 12.715], [6.665, 4.502, 8.744], [5.132, 8.871, 10.935], [1.826, 2.932, 9.16], [0.81, 10.486, 6.057], [5.232, 1.724, 14.577], [8.231, 9.89, 6.191], [9.252, 0.202, 13.514], [7.77, 8.119, 10.71], [3.836, 6.141, 14.583], [9.669, 0.408, 12.024], [0.596, 0.721, 8.443], [6.797, 8.294, 16.085], [8.982, 6.449, 14.548], [3.448, 6.298, 5.582], [4.139, 8.991, 5.292], [7.785, 0.521, 14.098], [3.245, 0.646, 11.377], [7.788, 2.118, 9.504], [2.056, 1.378, 8.761], [1.347, 5.431, 13.821], [9.119, 8.29, 9.819], [1.94, 8.399, 15.046], [6.93, 6.81, 10.217], [5.876, 3.477, 10.868], [10.122, 4.358, 10.38], [4.19, 4.468, 12.66], [1.498, 8.148, 5.163], [10.365, 4.466, 8.75], [1.112, 1.791, 14.933], [6.758, 9.815, 5.532], [2.825, 8.132, 7.373], [6.53, 3.009, 9.426], [8.307, 6.558, 8.043], [2.994, 7.885, 5.766], [4.212, 8.129, 9.82], [2.777, 0.468, 9.834], [4.897, 3.12, 12.037], [8.932, 0.849, 6.582], [7.378, 6.951, 16.82], [9.318, 9.075, 5.264], [3.603, 5.219, 6.843], [0.397, 2.699, 6.835], [4.455, 2.186, 7.23], [5.073, 0.924, 6.393], [5.769, 2.334, 13.177], [2.365, 7.159, 12.113], [5.297, 2.321, 8.629], [10.45, 8.149, 7.372], [1.056, 3.74, 7.943], [6.656, 9.288, 10.503], [9.045, 8.014, 8.201], [8.076, 9.159, 7.624], [1.991, 5.75, 22.778], [8.987, 5.729, 18.478], [8.987, 5.75, 22.774], [8.807, 5.51, 16.256], [5.882, 4.35, 19.173], [1.996, 3.444, 17.625], [9.724, 9.24, 14.194], [7.084, 0.148, 18.679], [8.98, 2.94, 22.834], [1.986, 0.499, 22.784], [0.238, 1.791, 22.412], [0.242, 0.538, 20.828], [8.371, 1.638, 15.937], [8.993, 9.629, 21.314], [8.992, 0.501, 22.785], [0.237, 3.264, 21.026], [3.739, 7.04, 22.41], [2.03, 0.194, 12.3], [6.279, 1.889, 15.814], [5.488, 8.19, 22.837], [4.51, 6.116, 16.495], [5.484, 0.499, 22.77], [3.831, 8.212, 18.723], [7.246, 0.532, 20.828], [1.99, 4.377, 21.306], [2.855, 4.746, 16.278], [1.583, 4.806, 18.994], [1.635, 1.568, 18.532], [5.887, 3.08, 17.711], [5.379, 9.505, 19.247], [8.984, 4.375, 21.308], [7.225, 5.786, 20.828], [0.336, 6.465, 18.541], [3.575, 0.868, 18.765], [8.602, 3.587, 15.885], [5.482, 4.379, 21.31], [1.991, 2.942, 22.835], [2.79, 7.121, 17.423], [1.989, 8.192, 22.836], [4.897, 0.105, 14.363], [2.179, 9.622, 19.263], [10.075, 1.327, 14.458], [7.243, 8.51, 21.025], [7.742, 1.901, 17.873], [5.484, 5.748, 22.788], [5.206, 6.895, 18.365], [3.727, 0.53, 20.823], [1.607, 2.632, 13.645], [5.489, 9.621, 21.307], [5.481, 2.94, 22.835], [5.834, 4.684, 16.478], [3.74, 8.506, 21.017], [1.885, 0.443, 15.402], [3.734, 1.79, 22.404], [2.937, 4.173, 14.266], [3.736, 3.254, 21.009], [5.511, 1.443, 18.922], [7.238, 7.039, 22.412], [0.242, 8.51, 21.015], [0.243, 5.787, 20.823], [7.231, 3.26, 21.015], [0.248, 10.365, 18.594], [0.242, 7.043, 22.406], [1.99, 9.628, 21.308], [3.743, 5.783, 20.826], [3.462, 9.565, 15.415], [3.824, 2.686, 17.763], [3.721, 9.927, 17.334], [7.234, 1.793, 22.406], [8.994, 8.19, 22.837], [0.658, 5.316, 11.207], [0.287, 8.44, 17.818], [6.365, 9.494, 13.365], [0.382, 9.381, 15.829], [1.784, 6.52, 15.524], [0.705, 1.728, 12.09], [5.237, 8.072, 12.34], [3.619, 2.201, 11.627], [5.134, 8.128, 15.876], [9.058, 1.466, 10.475], [8.913, 9.902, 19.258], [7.395, 8.358, 14.593], [9.9, 0.403, 16.865], [4.108, 6.55, 12.678], [6.935, 6.073, 18.825], [7.094, 9.658, 16.927], [1.438, 8.854, 12.473]]}, "structure_after_r2SCAN": {"cell_angstrom": [10.5, 10.5, 28.0], "elements": "Si Si O O O Si O Si Si O O Si O O Si O O O O O O Si O O Si Si Si Si O O O Si O O O O Si O Si O O O O O Si O O O Si O O Si O Si O O Si O O O Si O Si O O O O O Si O Si O O O O Hf O Hf O Hf O O Hf O Hf Hf O O Hf O O O Hf O Hf O Hf O O O Hf O Hf O Hf Hf O Hf O O O O O O O O O O O O Hf O O O O Hf Hf O O Hf O O O Hf Hf Hf O Hf O O Hf O O O Mg Mg Mg Mg O O O Li O O O Mg Mg O Li", "tags": "011011000100011110110110101111011001110111111100100100111010000011000100212111112222122221121212211111221112212111212121221212121222212221112211111111111111111", "positions_angstrom": [[5.265, 9.789, 6.218], [7.647, 5.659, 9.272], [-0.073, 5.742, 16.8], [4.364, 3.748, 6.623], [8.646, 5.067, 10.412], [0.904, 6.242, 12.525], [2.082, 4.79, 7.274], [4.171, 7.804, 8.232], [0.012, 1.104, 6.945], [4.503, 10.238, 11.558], [4.382, 6.175, 7.951], [0.307, 8.926, 5.954], [2.952, 1.602, 7.428], [3.684, 2.5, 15.028], [8.837, 7.733, 13.671], [0.601, 2.766, 16.245], [7.938, 8.171, 12.355], [5.263, 8.869, 7.596], [10.183, 2.862, 10.98], [10.219, 7.333, 12.801], [6.665, 4.502, 8.744], [5.045, 8.814, 10.978], [1.825, 2.93, 9.164], [0.81, 10.486, 6.057], [4.995, 1.671, 14.631], [8.231, 9.89, 6.191], [9.028, 0.17, 13.627], [7.702, 8.105, 10.732], [3.673, 6.032, 14.686], [9.522, 0.408, 12.164], [0.596, 0.721, 8.443], [6.492, 8.254, 16.15], [8.767, 6.442, 14.663], [3.448, 6.298, 5.582], [4.139, 8.991, 5.292], [7.536, 0.469, 14.163], [3.147, 0.583, 11.375], [7.683, 2.16, 9.699], [2.056, 1.378, 8.761], [1.138, 5.378, 13.92], [9.059, 8.298, 9.842], [1.697, 8.286, 15.275], [6.896, 6.792, 10.21], [5.678, 3.516, 10.901], [10.091, 4.33, 10.379], [3.983, 4.409, 12.735], [1.498, 8.148, 5.163], [10.365, 4.466, 8.75], [0.84, 1.738, 15.042], [6.758, 9.815, 5.532], [2.825, 8.132, 7.373], [6.444, 3.052, 9.497], [8.307, 6.558, 8.043], [2.994, 7.885, 5.766], [4.15, 8.12, 9.822], [2.802, 0.445, 9.804], [4.724, 3.095, 12.079], [8.932, 0.849, 6.582], [7.078, 6.919, 16.894], [9.318, 9.075, 5.264], [3.603, 5.219, 6.843], [0.397, 2.699, 6.835], [4.455, 2.186, 7.23], [5.073, 0.924, 6.393], [5.564, 2.294, 13.242], [2.207, 7.136, 12.24], [5.297, 2.321, 8.629], [10.45, 8.149, 7.372], [1.056, 3.74, 7.943], [6.563, 9.257, 10.557], [9.045, 8.014, 8.201], [8.076, 9.159, 7.624], [1.586, 5.734, 22.922], [8.607, 5.623, 18.6], [8.581, 5.734, 22.918], [8.471, 5.46, 16.343], [5.468, 4.284, 19.315], [1.682, 3.377, 17.752], [9.494, 9.194, 14.29], [6.712, 0.082, 18.795], [8.574, 2.924, 22.978], [1.58, 0.483, 22.928], [-0.168, 1.775, 22.556], [-0.164, 0.522, 20.972], [8.078, 1.585, 16.048], [8.588, 9.613, 21.458], [8.586, 0.485, 22.93], [-0.168, 3.248, 21.17], [3.333, 7.024, 22.554], [1.878, 0.126, 12.221], [6.009, 1.844, 15.896], [5.083, 8.174, 22.981], [4.203, 6.064, 16.63], [5.079, 0.483, 22.914], [3.455, 8.131, 18.877], [6.841, 0.516, 20.972], [1.584, 4.361, 21.45], [2.569, 4.673, 16.385], [1.221, 4.712, 19.162], [1.3, 1.507, 18.669], [5.547, 3.008, 17.842], [4.958, 9.491, 19.396], [8.579, 4.359, 21.452], [6.819, 5.77, 20.972], [-0.04, 6.355, 18.682], [3.234, 0.779, 18.882], [8.302, 3.528, 15.988], [5.076, 4.363, 21.454], [1.586, 2.926, 22.979], [2.463, 6.991, 17.602], [1.583, 8.176, 22.98], [4.639, 0.058, 14.45], [1.811, 9.563, 19.409], [9.793, 1.276, 14.625], [6.838, 8.494, 21.169], [7.398, 1.818, 17.989], [5.079, 5.732, 22.932], [4.901, 6.903, 18.484], [3.321, 0.514, 20.967], [1.358, 2.566, 13.761], [5.084, 9.605, 21.451], [5.076, 2.924, 22.979], [5.578, 4.664, 16.677], [3.334, 8.49, 21.161], [1.618, 0.376, 15.459], [3.328, 1.774, 22.548], [2.736, 4.127, 14.342], [3.33, 3.238, 21.153], [5.162, 1.391, 19.058], [6.833, 7.023, 22.556], [-0.164, 8.494, 21.159], [-0.162, 5.771, 20.967], [6.826, 3.244, 21.159], [-0.122, 10.278, 18.734], [-0.164, 7.027, 22.55], [1.585, 9.612, 21.452], [3.338, 5.767, 20.97], [3.196, 9.494, 15.52], [3.492, 2.584, 17.845], [3.353, 9.826, 17.449], [6.829, 1.777, 22.55], [8.588, 8.174, 22.982], [0.584, 5.281, 11.274], [-0.067, 8.337, 18.004], [6.127, 9.48, 13.427], [0.128, 9.323, 15.948], [1.445, 6.399, 15.677], [0.603, 1.684, 12.126], [5.119, 7.984, 12.365], [3.469, 2.14, 11.677], [4.825, 8.075, 15.959], [8.943, 1.461, 10.605], [8.531, 9.861, 19.403], [7.11, 8.334, 14.671], [9.597, 0.304, 17.0], [3.954, 6.499, 12.773], [6.567, 5.977, 18.925], [6.743, 9.604, 17.042], [1.195, 8.827, 12.22]]}, "run_times": ["melt and quench of 2 cells with the learned potential PET-MAD, 64 runs (159 atoms): 2,486 to 4,878 s each on 4 vCPUs (AMD EPYC, Intel Xeon).", "r²SCAN relaxation, 127 runs (159 atoms): 87 to 1,360 s each on 16 vCPUs (AMD EPYC, Intel Xeon).", "HSE06 single point, 4 runs (159 atoms): 569 to 758 s each on 16 vCPUs (Intel Xeon)."]}